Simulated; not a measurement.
{"formula": "CaTi(PO4)2", "space_group": "C2/c", "property": "electronic permittivity and Born charges", "method": {"name": "HSE06 perturbation theory, with the ions held, on the structure from r²SCAN", "program": "dft", "known_error": "In our tests of HSE06 on 19 crystals without moments, the electronic permittivity was typically 2% from the measured one, and at worst 35% too low."}, "notes": ["The indices and the reflectance, at normal incidence, hold well below the gap and above the vibrations, and the polarisability is by Clausius and Mossotti's relation. A single permittivity is a mean over directions, and the single index and the reflectance follow from the mean electronic permittivity. The principal indices are listed lowest first, and the birefringence is their spread.", "Tensors have x along a and y in the plane of a and b, and a Born tensor is that of the atom at its site's listed position, with a row for each direction of the field. An element's sites are numbered in the structure's order.", "The structure's stability wasn't tested in HSE06.", "The remaining notes are on the crystal's structure and ground state.", "In a wide-gap oxide of Ti, V, Nb, Ta, Mo or W, the gap in r²SCAN is typically 0 to 15% below the measured edge of absorption, by our tests."], "caution": "Some of these results are doubtful; see the notes after them.", "structure": {"cell": {"a": 15.896, "b": 5.19, "c": 7.981, "beta": 117.79}, "sites": [["Ca", "4e", 0, 0.6664, 0.25], ["Ti", "4c", 0.25, 0.25, 0], ["P", "8f", 0.1371, 0.2339, 0.2511], ["O", "8f", 0.0405, 0.2819, 0.0874], ["O", "8f", 0.1385, 0.0269, 0.8477], ["O", "8f", 0.16, 0.4576, 0.3968], ["O", "8f", 0.2181, 0.2265, 0.1979]], "relaxed_in": "r²SCAN", "starting_structure": "a guess, made by putting other elements into another crystal's structure, and relaxing or resizing it with learned potentials"}, "values": {"electronic_permittivity": 3.21, "refractive_index": 1.79, "principal_refractive_indices": [1.74, 1.797, 1.834], "birefringence": 0.094, "reflectance_below_the_gap": 0.08, "electronic_polarisability_Å3_per_formula_unit": 14.7, "electronic_permittivity_tensor": [[3.17, 0, -0.17], [0, 3.23, 0], [-0.17, 0, 3.23]], "born_charges_e": [{"site": "Ca", "mean": 2.54, "tensor": [[2.91, 0, 0.4], [0, 2.18, 0], [0.1, 0, 2.53]]}, {"site": "Ti", "mean": 5.39, "tensor": [[4.81, 0.04, -1.73], [0.02, 5.48, 0.29], [0.12, -0.47, 5.9]]}, {"site": "P", "mean": 4.2, "tensor": [[4.01, -0.15, 0.14], [0.01, 4.61, 0.15], [-1.16, -0.16, 3.97]]}, {"site": "O1", "mean": -1.72, "tensor": [[-1.77, 0.29, -0.51], [0.17, -1.37, 0.02], [-0.15, 0.13, -2.03]]}, {"site": "O2", "mean": -2.12, "tensor": [[-1.56, 0.02, -0.26], [-0.23, -2.97, -1.13], [-0.31, -1.05, -1.84]]}, {"site": "O3", "mean": -2.14, "tensor": [[-1.49, -0.13, -0.19], [-0.46, -2.96, -1.2], [-0.32, -1.16, -1.97]]}, {"site": "O4", "mean": -2.18, "tensor": [[-3.05, -0.06, 1.49], [-0.01, -1.14, 0], [1.83, 0.12, -2.35]]}]}, "ground_state": {"method": "r²SCAN", "program": "dft", "energy_above_hull_meV_per_atom": 5, "magnetic_order": "none"}, "notes_on_the_results": {"notes": ["Those differ slightly, which adds to the error of any difference between the runs, and can by itself fail a check.", "The field's k-mesh was a little too coarse. So HSE06's response is corrected by two thirds of the change that r²SCAN shows from that mesh to a converged one, since HSE06's electronic permittivity changed by about that share in our tests. Uncorrected, the mean electronic permittivity is 3.19."]}, "run_times": {"this_property": ["HSE06 single point (24 atoms, 9 k-points): 12 s on 16 vCPUs (Intel Xeon).", "HSE06 DFPT permittivity and Born charges with their ground state (24 atoms, 9 k-points): 5.2 min on 16 vCPUs (Intel Xeon).", "r²SCAN DFPT permittivity and Born charges with their ground state (24 atoms, 9 k-points): 42 s on 16 vCPUs (Intel Xeon).", "r²SCAN DFPT permittivity and Born charges with their ground state (24 atoms, 36 k-points, further k-points of its own for the field's response): 21 s on 16 vCPUs (Intel Xeon).", "Together these used 1.7 vCPU-hours."]}}